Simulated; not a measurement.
{"formula": "RbRuF6", "space_group": "R-3m", "property": "phonon spectrum", "method": {"name": "harmonic phonons by finite displacements in r²SCAN", "program": "Our DFT code for the forces and phonopy 4.13 for the interpolation, with our own scripts for the force constants and sums", "known_error": "In our tests of r²SCAN, 11 of 136 crystals with a measured structure had an imaginary mode, and in 7 crystals whose lowest mode was at 20i to 73i cm⁻¹, VASP's lay within 9 cm⁻¹ of it."}, "notes": ["The force constants are from frozen waves at 6 distinct wavevectors, on a superlattice that is at least 13 Å across.", "The LO–TO splitting is from Born charges and ε∞ found by perturbation theory in our DFT code with PBEsol+U, on the crystal as relaxed in PBEsol+U, with a U of 3.5 eV on Ru, so the longitudinal modes and the highest frequency are less sure than the rest.", "The optical frequencies at Γ are without the shift of the longitudinal modes.", "The zone's boundary is listed only where a wave doubles the cell.", "The dispersion's lines are in the reciprocal axes of the conventional cell, and run from Γ up to the wave that doubles the primitive cell. A point with * is interpolated, which is least sure for the lowest branches, and can make a real mode imaginary. At ζ = 0 the longitudinal modes have their shift for that direction.", "A negative frequency is an imaginary one.", "Wavevectors q are in the reciprocal axes of the conventional cell. After ≡ comes the shortest equivalent one.", "The remaining notes are on the crystal's structure and ground state.", "r²SCAN can choose the wrong magnetic order, or give one to a crystal that really has none."], "caution": "Some of these results are doubtful; see the notes after them.", "values": {"has_imaginary_modes": true, "most_imaginary_frequency_cm-1": -40, "most_imaginary_at": "Γ", "highest_frequency_cm-1": 707, "optical_frequencies_at_gamma_cm-1": [-40, 76, 76, 79, 79, 87, 210, 210, 211, 257, 259, 259, 267, 267, 289, 579, 579, 637, 641, 641, 654], "highest_longitudinal_frequency_at_gamma_cm-1": 701, "frequencies_at_zone_boundary_cm-1": {"q = (0, 1/2, 1)": [28, 47, 51, 52, 70, 72, 78, 87, 87, 188, 207, 208, 245, 260, 264, 270, 284, 295, 575, 593, 628, 652, 662, 676], "q = (1/2, 0, 1/2)": [42, 43, 49, 53, 61, 68, 71, 89, 94, 198, 209, 211, 251, 258, 262, 267, 278, 296, 577, 579, 638, 640, 652, 707], "q = (0, 0, 3/2) ≡ (0, 1, 1/2)": [47, 49, 49, 70, 70, 79, 79, 80, 99, 178, 206, 206, 247, 247, 261, 282, 282, 303, 590, 590, 642, 642, 651, 656]}, "dispersion_cm-1": {"(ζ, 0, 0)": {"ζ = 0": [-40, 0, 0, 0, 76, 76, 79, 87, 102, 210, 210, 211, 257, 259, 259, 267, 274, 289, 579, 579, 637, 641, 654, 699], "ζ = 3/8*": [18, 28, 38, 54, 60, 66, 87, 87, 90, 201, 209, 209, 254, 256, 260, 273, 279, 291, 574, 582, 637, 648, 653, 692], "ζ = 3/4*": [29, 41, 52, 59, 65, 73, 79, 85, 87, 190, 207, 208, 248, 253, 263, 277, 281, 295, 576, 586, 638, 651, 663, 674], "ζ = 9/8*": [31, 39, 41, 65, 71, 78, 79, 81, 87, 189, 207, 207, 248, 252, 264, 278, 281, 296, 579, 585, 644, 651, 662, 671], "ζ = 3/2": [28, 47, 51, 52, 70, 72, 78, 87, 87, 188, 207, 208, 245, 260, 264, 270, 284, 295, 575, 593, 628, 652, 662, 676]}, "(ζ, ζ, 0)": {"ζ = 0": [-40, 0, 0, 0, 76, 76, 79, 87, 102, 210, 210, 211, 257, 259, 259, 267, 274, 289, 579, 579, 637, 641, 654, 699], "ζ = 1/6*": [8, 13, 27, 45, 63, 71, 84, 88, 95, 205, 209, 209, 253, 259, 259, 270, 278, 290, 574, 582, 638, 645, 653, 695], "ζ = 1/4*": [18, 32, 46, 56, 59, 70, 82, 87, 89, 199, 209, 209, 250, 259, 260, 271, 281, 292, 572, 585, 635, 651, 652, 690], "ζ = 1/3*": [23, 41, 52, 57, 63, 78, 78, 80, 88, 194, 208, 208, 247, 260, 262, 271, 283, 293, 573, 588, 632, 652, 657, 683], "ζ = 1/2": [28, 47, 51, 52, 70, 72, 78, 87, 87, 188, 207, 208, 245, 260, 264, 270, 284, 295, 575, 593, 628, 652, 662, 676]}, "(0, 0, ζ)": {"ζ = 0": [-40, 0, 0, 0, 76, 76, 79, 79, 113, 210, 210, 211, 257, 259, 259, 267, 267, 297, 579, 579, 641, 641, 654, 701], "ζ = 3/8*": [-18, 14, 14, 47, 70, 70, 85, 85, 98, 207, 210, 210, 256, 256, 257, 270, 270, 297, 576, 576, 650, 650, 653, 698], "ζ = 3/4": [29, 29, 50, 56, 71, 71, 81, 81, 85, 197, 209, 209, 252, 252, 261, 277, 277, 295, 577, 577, 652, 657, 657, 685], "ζ = 9/8*": [32, 42, 42, 71, 71, 78, 78, 85, 86, 184, 206, 206, 249, 249, 264, 281, 281, 298, 584, 584, 650, 650, 650, 667], "ζ = 3/2": [47, 49, 49, 70, 70, 79, 79, 80, 99, 178, 206, 206, 247, 247, 261, 282, 282, 303, 590, 590, 642, 642, 651, 656]}}, "density_of_states": {"bin_width_cm-1": 40, "percent_of_modes": [5, 22, 10, 0, 3, 9, 18, 7, 0, 0, 0, 0, 0, 0, 8, 3, 11, 3], "percent_imaginary": 0.2}, "mean_frequency_cm-1": null, "zero_point_energy_meV_per_atom": null, "vibrational_entropy_J_per_K_mol_atoms": null, "isochoric_heat_capacity_J_per_K_mol_atoms": null}, "structure": {"cell": {"a": 7.708, "c": 7.566}, "sites": [["Rb", "3a", 0, 0, 0], ["Ru", "3b", 0, 0, 0.5], ["F", "18h", 0.113, 0.887, 0.6456]], "relaxed_in": "r²SCAN", "starting_structure": "a calculated one from the Materials Project"}, "ground_state": {"method": "r²SCAN", "program": "our DFT code", "energy_above_hull_meV_per_atom": 0, "magnetic_order": "antiferromagnetic"}, "notes_on_the_results": {"notes": ["There are imaginary modes at 1 of the 6 wavevectors that were calculated. The lowest calculated mode is 40i cm⁻¹ at Γ. It has 100% of its kinetic energy on F, and moves the atoms mostly perpendicular to c. F moves furthest. So the crystal would distort at 0 K, unless zero-point motion prevents it. Heat can make such a structure stable, which harmonic phonons can't show.", "The sums over the modes don't count as values, since they need every mode to be real. With every imaginary mode, which is 0.2% of all, taken as a real one of the same size, the sums over the zone give a mean frequency of 274 cm⁻¹, a zero-point energy of 51.0 meV per atom, and at 298 K an entropy of 30.8 and a heat capacity of 20.6 J/(K·mol of atoms). The lowest gap in the spectrum runs from 113 to 177 cm⁻¹.", "The forces are those of its calculated antiferromagnetic order at 0 K.", "The remaining notes are on the crystal's structure and ground state.", "Without a U, the gap in r²SCAN of a compound with moments on an open d shell can be several times too narrow.", "The ground state leaves out spin–orbit coupling, which is strong on Ru, and can change or remove the moments, and with them the order and any gap."]}, "run_times": {"this_property": ["Our DFT code, r²SCAN single point (16 atoms, 96 k-points, spin-polarised): 44 s on 4 vCPUs (Intel Xeon).", "Our DFT code, r²SCAN single point, 37 runs (spin-polarised): from 7 s (16 atoms, 96 k-points) to 79 s (32 atoms, 48 k-points) on 16 vCPUs, summing to 21 min.", "Our DFT code, PBEsol+U single point, 2 runs (16 atoms, spin-polarised): 11 s (50 k-points) and 12 s (175 k-points) on 4 vCPUs (Intel Xeon).", "Our DFT code, PBEsol+U relaxation (16 atoms, 50 k-points, spin-polarised, 5 steps): 18 s on 4 vCPUs (Intel Xeon Platinum 8259CL).", "Our DFT code, PBEsol+U single point with band energies, 2 runs (16 atoms, 175 k-points, spin-polarised): 16 s (bands at 33 k-points) and 20 s (bands at 50 k-points) on 4 vCPUs (Intel Xeon 6975P-C).", "Our DFT code, PBEsol+U DFPT permittivity and Born charges with their ground state (16 atoms, 4×4×4 k-mesh, 4×4×4 k-mesh for the field's response in a reduced basis, spin-polarised): 3.1 min on 4 vCPUs (Intel Xeon 6975P-C).", "phonopy, phonon spectrum and thermal properties from given force constants (8 atoms): 1 s on 4 vCPUs (AMD EPYC).", "phonopy, phonon density of states from given force constants (8 atoms): 1 s on 4 vCPUs (AMD EPYC).", "phonopy, phonon dispersion from given force constants (8 atoms): 1 s on 4 vCPUs (AMD EPYC).", "Together these used 6.0 vCPU-hours."]}}